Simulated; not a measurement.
{"formula": "Sb2Te3", "space_group": "R-3m", "property": "a U for most anions' p and metals' d shells, and the gap", "method": {"name": "ACBN0, starting from the crystal as relaxed in r²SCAN+rVV10", "program": "Octopus 16.4; Quantum ESPRESSO 7.5", "run_in": "PBEsol+U by ACBN0", "as_run": ["Octopus calculated a U, less its J, for each shell below, from its own orbitals and occupations by ACBN0, self-consistently in PBEsol, without spin or spin–orbit coupling and with no atom moved."], "by_quantity": ["band gap: PBEsol with ACBN0's U's"], "in_general": "ACBN0 gives most anions' p shells and most metals' filled or filling d shells a U, from their Hartree–Fock energy, self-consistently in PBEsol without spin–orbit coupling. Its orbitals aren't orthogonalised, which can change gaps by 1 eV. A magnet starts from its ground state's order, and its orbitals' states aren't searched. On 67 crystals, four magnetic, our tests missed measured gaps by 0.5 eV on average, and by up to 2.4. Octopus calculates the U's and the bands, and Quantum ESPRESSO checks the gap with the same U's. Our own scripts read the gaps from them."}, "notes": ["Octopus calculated a U, less its J, for each shell below, from its own orbitals and occupations by ACBN0, self-consistently in PBEsol, without spin or spin–orbit coupling and with no atom moved.", "The band edges were sought on the k-mesh, and at the ground state's own edges and nearest valleys."], "structure": {"cell": {"a": 4.284, "c": 31}, "sites": [["Sb", "6c", 0, 0, 0.3971], ["Te", "3a", 0, 0, 0], ["Te", "6c", 0, 0, 0.2148]], "relaxed_in": "r²SCAN+rVV10", "starting_structure": "a measured one from the Crystallography Open Database"}, "values": {"band_gap_by_ACBN0_in_eV": 0.43, "mean_U_of_the_most_electronegative_anion's_p_shell_by_ACBN0_in_eV": 2.7}, "notes_on_the_results": {"notes": ["Hubbard U: Sb 4d 18.26, Te1 5p 2.82 and Te2 5p 2.66 eV. No other shell gets one. A state counts towards a U by its share on that shell, so the U is smaller, often by half, where the shell's band mixes with another.", "Band gap: those U's give 0.43 eV (Quantum ESPRESSO, which checks it, gives 0.43 eV). It is direct. In plain PBEsol, on the same structure, the gap is 0.10 eV."]}, "run_times": {"this_calculation": ["Octopus, PBEsol ACBN0 self-consistent DFT+U ground state with a second run without U (5 atoms, 32 k-points, 26×64×26 real-space grid): 6.2 min on 16 vCPUs (AMD EPYC)."]}}